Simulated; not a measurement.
{"material": "Cu on CdTe(001)", "family": "semiconductors under one contact", "design": {"semiconductor": "CdTe", "face": "(001)", "contact": "Cu"}, "name": "Cu on CdTe(001)", "semiconductor": "CdTe", "semiconductor_face": "(001)", "contact": "Cu", "contact_structure": "fcc", "contact_space_group": "Fm-3m", "spin": "none, so any magnetic order is left out", "terminating_element": null, "segregated_element": null, "method": "Periodic cells of alternating semiconductor and contact, each with two interfaces and its own orientation of the contact, which takes the strain. The learned potential PET-MAD chose each cell's endings and arrangement. Our DFT code then relaxed all but the semiconductor's middle in r²SCAN (PAW, 480 eV). A barrier joins r²SCAN's Fermi level to the bulk's HSE06 band edges through the electrostatic potential in that middle, with spin–orbit coupling in the valence edge. It and the interface energy are means of the cell's two interfaces. The interface energy is against the bulk semiconductor and the strained contact, whose strain energy is the learned potential's, at the chemical potentials given, which are in the middle of any range that is left free, and against the pure element for any added atoms. That with no reservoir has each cell at the potentials that favour it least, of those that the two crystals allow. A relaxation has settled once its forces are under 0.12 eV/Å and the next step promises under 0.03 eV, or once they are under 0.35 eV/Å and two steps have gained under 0.03 eV.", "check_against_measurements": {"summary": "The calculated electron barriers were compared with 84 published values, for cleanly laid metals and a few silicides on 16 semiconductors, and their difference between two semiconductors under one contact was 0.42 eV off (root mean square), or 0.38 eV without two partly finished cases. Diamond, SiC, GaN and ZnO were then set aside, as their barriers had been 0.6 to 1.2 eV off in separate checks of changing the contact, and on the other eleven it was 0.30 eV off, against 0.58 eV for predicting none, with barriers that were 0.16 eV too low on average, and nearly 0.4 eV on ZnS, ZnTe and CdTe. The difference between two contacts on one III–V crystal was worse than predicting none, and so was that between two nitrides or other such compounds on Si or Ge. On Ge, counting a later comparison, six of the seven contacts that were calculated under 0.35 eV measure 0.49 to 0.60. The ordered alloys, InAs, GaSb, AlSb, AlP, BP, BAs, BeTe, CdSe, the polar faces of CdS, compound contacts on any of these but Si and Ge, hole barriers, interface energies and the effect of changing the face are unchecked.", "properties": {"electron barrier": {"bar": "missed, with an error in a change of 0.42 eV, against a bar of 0.40 and 1.50 for predicting no change, once two partly finished cases are counted", "least_change_taken_as_resolved": "0.45 eV"}}, "failed": {"a barrier's change between two contacts on one III–V crystal": "an error in a change of 0.22 eV, against a bar of 0.40 and 0.17 for predicting no change", "a barrier's change between two nitrides or other such compounds on Si or Ge": "an error in a change of 0.36 eV, against a bar of 0.40 and 0.26 for predicting no change"}}, "notes": ["every interface is clean and at 0 K; the search lets the outer 3 to 4 Å of each crystal mix, which for a reactive metal can take up most or all of the contact, as that may be only 11 Å thick", "the search is short and can miss the lowest arrangement, and the barriers have no image lowering or band bending", "the k-mesh is shifted to leave out the zone's centre, so states at a band's very edge aren't sampled; a negative barrier means that the Fermi level lies in the band, and its size is rough", "VASP supplied the band edges' small steps from the k-mesh to the true extrema, and the spin–orbit shift"], "caution": "Some of these results are doubtful; see the notes after them.", "electron_barrier_eV": 0.27, "hole_barrier_eV": 0.97, "hse06_band_gap_eV": 1.24, "interface_energy_J_per_m2": null, "interface_energy_with_no_reservoir_J_per_m2": null, "values_are": "means over the cells", "cells_without_a_result": 0, "barrier_standard_error_eV": 0.07, "barrier_standard_error_is": "from the 0.14 eV by which such a contact's cells usually scatter", "chemical_potentials_against_the_elements_eV": {"Cd": -0.57, "Te": -0.57, "Cu": 0.0}, "cells": [{"contact_face": "(100)", "contact_strains_percent": [1.8, 1.8], "area_angstrom2": 86.1, "formula": "Cd28Cu103Te33", "electron_barrier_eV": 0.35, "hole_barrier_eV": 0.89, "interface_energy_J_per_m2": null, "rough_electron_barriers_at_the_semiconductors_upper_and_lower_faces_from_the_field_in_its_middle_eV": [0.41, 0.29], "k_mesh": [4, 4, 1], "largest_force_eV_per_angstrom": 0.022, "relaxation_settled": true, "thickest_mixed_layer_angstrom": 0.0, "contact_atoms": 103, "contact_atoms_over_3.6_angstrom_from_the_semiconductors": 74, "structure_from_the_learned_potential": {"lattice_angstrom": [[9.278, 0.0, 0.0], [0.0, 9.278, 0.0], [-1.56, 0.996, 38.834]], "species": ["Cu", "Cu", "Cu", "Cu", "Cu", "Cu", "Cu", "Cu", "Cu", "Cu", "Cu", "Cu", "Cu", "Cu", "Cu", "Cu", "Cu", "Cu", "Cu", "Cu", "Cu", "Cu", "Cu", "Cu", "Cu", "Cu", "Te", "Te", "Te", "Te", "Cd", "Cd", "Cd", "Cd", "Te", "Te", "Te", "Te", "Cd", "Cd", "Cd", "Cd", "Te", "Te", "Te", "Te", "Cd", "Cd", "Cd", "Cd", "Te", "Te", "Te", "Te", "Cd", "Cd", "Cd", "Cd", "Te", "Te", "Te", "Te", "Cd", "Cd", "Cd", "Cd", "Te", "Te", "Te", "Te", "Cd", "Cd", "Cd", "Cd", "Te", "Te", "Te", "Te", "Cd", "Cd", "Cd", "Cd", "Te", "Te", "Te", "Te", "Te", "Cu", "Cu", "Cu", "Cu", "Cu", "Cu", "Cu", "Cu", "Cu", "Cu", "Cu", "Cu", "Cu", "Cu", "Cu", "Cu", "Cu", "Cu", "Cu", "Cu", "Cu", "Cu", "Cu", "Cu", "Cu", "Cu", "Cu", "Cu", "Cu", "Cu", "Cu", "Cu", "Cu", "Cu", "Cu", "Cu", "Cu", "Cu", "Cu", "Cu", "Cu", "Cu", "Cu", "Cu", "Cu", "Cu", "Cu", "Cu", "Cu", "Cu", "Cu", "Cu", "Cu", "Cu", "Cu", "Cu", "Cu", "Cu", "Cu", "Cu", "Cu", "Cu", "Cu", "Cu", "Cu", "Cu", "Cu", "Cu", "Cu", "Cu", "Cu", "Cu", "Cu", "Cu", "Cu", "Cu", "Cu"], "cartesian_positions_angstrom": [[7.277, 1.62, -15.04], [0.171, 0.161, -15.048], [2.316, 7.992, -15.028], [6.567, 5.141, -15.007], [8.712, 3.735, -15.02], [8.033, 7.303, -15.016], [5.834, 8.692, -15.005], [3.033, 4.469, -14.994], [0.876, 5.881, -15.006], [3.736, 0.904, -14.997], [1.566, 2.287, -15.004], [5.157, 3.029, -14.984], [4.426, 6.587, -14.965], [7.663, 9.017, -13.35], [1.15, 4.054, -13.325], [8.426, 5.558, -13.298], [5.506, 1.214, -13.283], [9.054, 1.926, -13.3], [0.542, 7.687, -13.285], [1.933, 0.574, -13.286], [6.218, 6.973, -13.265], [4.075, 8.394, -13.247], [3.38, 2.647, -13.239], [4.806, 4.804, -13.204], [6.963, 3.395, -13.182], [2.647, 6.209, -13.164], [7.338, 1.294, -11.373], [6.754, 5.309, -11.306], [2.23, 8.225, -11.275], [2.67, 4.276, -11.263], [4.133, 1.299, -10.999], [9.316, 4.683, -10.004], [9.277, 9.236, -9.612], [4.715, 4.796, -9.142], [4.689, 2.17, -8.267], [0.104, 2.409, -8.203], [9.234, 6.869, -8.126], [4.611, 7.344, -8.218], [7.048, 2.297, -6.558], [6.827, 6.952, -6.549], [2.414, 2.317, -6.532], [2.386, 6.955, -6.559], [6.959, 4.639, -4.92], [6.959, 9.278, -4.92], [2.32, 4.639, -4.92], [2.32, 9.278, -4.92], [0.0, 0.0, -3.28], [0.0, 4.639, -3.28], [4.639, 0.0, -3.28], [4.639, 4.639, -3.28], [0.0, 2.32, -1.64], [0.0, 6.959, -1.64], [4.639, 2.32, -1.64], [4.639, 6.959, -1.64], [2.32, 6.959, 0.0], [2.32, 2.32, 0.0], [6.959, 6.959, 0.0], [6.959, 2.32, 0.0], [2.32, 9.278, 1.64], [2.32, 4.639, 1.64], [6.959, 9.278, 1.64], [6.959, 4.639, 1.64], [4.639, 4.639, 3.28], [4.639, 0.0, 3.28], [9.278, 4.639, 3.28], [9.278, 0.0, 3.28], [4.639, 6.959, 4.92], [4.639, 2.32, 4.92], [9.278, 6.959, 4.92], [9.278, 2.32, 4.92], [6.961, 2.237, 6.588], [6.965, 7.008, 6.573], [2.335, 2.335, 6.528], [2.324, 6.922, 6.522], [6.518, 9.255, 8.215], [2.375, -0.007, 8.15], [2.392, 4.639, 8.202], [7.031, 4.636, 8.242], [9.063, 9.016, 9.09], [0.087, 4.407, 9.851], [4.708, 5.017, 9.835], [2.687, 0.06, 11.026], [0.686, 6.934, 11.251], [0.033, 1.833, 11.278], [5.011, 7.556, 11.276], [4.258, 2.55, 11.356], [7.158, 4.732, 13.034], [2.142, 1.854, 13.19], [2.904, 7.593, 13.232], [0.766, 8.993, 13.288], [4.3, 0.459, 13.332], [1.486, 5.48, 13.363], [3.5, 4.001, 13.368], [7.89, 1.1, 13.358], [6.421, 8.339, 13.361], [4.912, 6.14, 13.405], [8.576, 6.976, 13.394], [5.749, 2.495, 13.414], [0.109, 3.309, 13.412], [2.516, 0.089, 15.053], [3.203, 5.793, 15.111], [1.813, 3.661, 15.113], [8.226, 8.676, 15.112], [6.102, 0.775, 15.114], [6.805, 6.532, 15.111], [5.348, 4.375, 15.113], [8.96, 5.091, 15.11], [0.422, 1.492, 15.105], [7.515, 2.922, 15.116], [3.909, 2.203, 15.115], [4.624, 7.955, 15.12], [1.122, 7.264, 15.114], [0.023, 3.293, 16.848], [1.432, 5.45, 16.858], [8.595, 6.876, 16.844], [0.743, 9.017, 16.868], [2.164, 1.865, 16.862], [3.596, 4.008, 16.851], [5.012, 6.163, 16.846], [2.872, 7.592, 16.866], [4.295, 0.442, 16.858], [5.721, 2.58, 16.841], [7.158, 4.728, 16.891], [6.439, 8.282, 16.857], [7.884, 1.172, 16.856], [1.809, 3.659, 18.589], [3.229, 5.797, 18.587], [1.089, 7.227, 18.605], [2.524, 0.093, 18.607], [3.949, 2.228, 18.604], [5.369, 4.37, 18.597], [6.803, 6.516, 18.601], [4.66, 7.94, 18.606], [6.089, 0.799, 18.587], [7.513, 2.94, 18.601], [8.946, 5.082, 18.601], [8.225, 8.657, 18.591], [0.38, 1.522, 18.609], [3.586, 4.016, 20.343], [5.014, 6.152, 20.328], [2.879, 7.581, 20.342], [4.308, 0.442, 20.345], [5.727, 2.585, 20.333], [7.161, 4.729, 20.34], [8.586, 6.865, 20.338], [6.445, 8.301, 20.344], [7.87, 1.159, 20.341], [0.026, 3.302, 20.342], [1.453, 5.442, 20.334], [0.737, 9.01, 20.329], [2.167, 1.883, 20.342], [5.369, 4.379, 22.073], [6.798, 6.512, 22.076], [4.663, 7.924, 22.089], [6.076, 0.804, 22.091], [7.515, 2.947, 22.062], [8.956, 5.086, 22.09], [1.098, 7.221, 22.079], [8.241, 8.65, 22.061], [0.399, 1.513, 22.08], [1.802, 3.672, 22.094], [3.234, 5.804, 22.084], [2.518, 0.09, 22.072], [3.942, 2.226, 22.084]]}, "structure_relaxed_in_r2scan": {"lattice_angstrom": [[9.278, 0.0, 0.0], [0.0, 9.278, 0.0], [-1.559, 0.998, 38.816]], "species": ["Cu", "Cu", "Cu", "Cu", "Cu", "Cu", "Cu", "Cu", "Cu", "Cu", "Cu", "Cu", "Cu", "Cu", "Cu", "Cu", "Cu", "Cu", "Cu", "Cu", "Cu", "Cu", "Cu", "Cu", "Cu", "Cu", "Te", "Te", "Te", "Te", "Cd", "Cd", "Cd", "Cd", "Te", "Te", "Te", "Te", "Cd", "Cd", "Cd", "Cd", "Te", "Te", "Te", "Te", "Cd", "Cd", "Cd", "Cd", "Te", "Te", "Te", "Te", "Cd", "Cd", "Cd", "Cd", "Te", "Te", "Te", "Te", "Cd", "Cd", "Cd", "Cd", "Te", "Te", "Te", "Te", "Cd", "Cd", "Cd", "Cd", "Te", "Te", "Te", "Te", "Cd", "Cd", "Cd", "Cd", "Te", "Te", "Te", "Te", "Te", "Cu", "Cu", "Cu", "Cu", "Cu", "Cu", "Cu", "Cu", "Cu", "Cu", "Cu", "Cu", "Cu", "Cu", "Cu", "Cu", "Cu", "Cu", "Cu", "Cu", "Cu", "Cu", "Cu", "Cu", "Cu", "Cu", "Cu", "Cu", "Cu", "Cu", "Cu", "Cu", "Cu", "Cu", "Cu", "Cu", "Cu", "Cu", "Cu", "Cu", "Cu", "Cu", "Cu", "Cu", "Cu", "Cu", "Cu", "Cu", "Cu", "Cu", "Cu", "Cu", "Cu", "Cu", "Cu", "Cu", "Cu", "Cu", "Cu", "Cu", "Cu", "Cu", "Cu", "Cu", "Cu", "Cu", "Cu", "Cu", "Cu", "Cu", "Cu", "Cu", "Cu", "Cu", "Cu", "Cu", "Cu"], "cartesian_positions_angstrom": [[7.274, 1.62, -15.019], [0.165, 0.16, -15.046], [2.313, 7.996, -15.01], [6.565, 5.141, -14.99], [8.702, 3.74, -15.019], [8.027, 7.307, -15.024], [5.833, 8.695, -15.01], [3.03, 4.465, -14.979], [0.872, 5.885, -15.006], [3.736, 0.9, -14.997], [1.566, 2.298, -15.005], [5.159, 3.042, -14.979], [4.416, 6.586, -14.96], [7.65, 9.014, -13.344], [1.147, 4.059, -13.323], [8.428, 5.572, -13.292], [5.502, 1.216, -13.286], [9.064, 1.934, -13.295], [0.527, 7.683, -13.279], [1.924, 0.57, -13.292], [6.208, 6.977, -13.27], [4.083, 8.393, -13.229], [3.374, 2.636, -13.243], [4.792, 4.812, -13.186], [6.963, 3.41, -13.176], [2.634, 6.213, -13.161], [7.357, 1.313, -11.391], [6.756, 5.333, -11.312], [2.202, 8.216, -11.285], [2.662, 4.256, -11.263], [4.113, 1.265, -11.042], [9.304, 4.677, -10.006], [9.271, 9.232, -9.64], [4.718, 4.785, -9.162], [4.685, 2.152, -8.281], [0.095, 2.404, -8.199], [9.235, 6.871, -8.123], [4.62, 7.34, -8.228], [7.037, 2.303, -6.568], [6.827, 6.952, -6.555], [2.412, 2.32, -6.547], [2.389, 6.957, -6.574], [6.959, 4.639, -4.92], [6.959, 9.278, -4.92], [2.32, 4.639, -4.92], [2.32, 9.278, -4.92], [0.0, 0.0, -3.28], [0.0, 4.639, -3.28], [4.639, 0.0, -3.28], [4.639, 4.639, -3.28], [0.0, 2.32, -1.64], [0.0, 6.959, -1.64], [4.639, 2.32, -1.64], [4.639, 6.959, -1.64], [2.32, 6.959, 0.0], [2.32, 2.32, 0.0], [6.959, 6.959, 0.0], [6.959, 2.32, 0.0], [2.32, 9.278, 1.64], [2.32, 4.639, 1.64], [6.959, 9.278, 1.64], [6.959, 4.639, 1.64], [4.639, 4.639, 3.28], [4.639, 0.0, 3.28], [9.278, 4.639, 3.28], [9.278, 0.0, 3.28], [4.639, 6.959, 4.92], [4.639, 2.32, 4.92], [9.278, 6.959, 4.92], [9.278, 2.32, 4.92], [6.963, 2.228, 6.592], [6.964, 7.014, 6.58], [2.332, 2.33, 6.545], [2.32, 6.919, 6.541], [6.54, 9.257, 8.222], [2.397, -0.011, 8.169], [2.388, 4.632, 8.205], [7.022, 4.63, 8.216], [9.075, 8.993, 9.139], [0.062, 4.402, 9.852], [4.712, 5.028, 9.841], [2.677, 0.054, 11.068], [0.677, 6.898, 11.254], [0.008, 1.837, 11.298], [5.028, 7.54, 11.276], [4.256, 2.573, 11.374], [7.153, 4.729, 13.064], [2.142, 1.851, 13.202], [2.907, 7.602, 13.24], [0.784, 8.995, 13.299], [4.287, 0.46, 13.34], [1.497, 5.489, 13.377], [3.501, 4.009, 13.374], [7.891, 1.091, 13.374], [6.415, 8.339, 13.366], [4.903, 6.143, 13.412], [8.569, 6.995, 13.388], [5.76, 2.473, 13.41], [0.126, 3.319, 13.417], [2.521, 0.09, 15.07], [3.2, 5.803, 15.126], [1.822, 3.658, 15.122], [8.227, 8.676, 15.124], [6.096, 0.768, 15.124], [6.809, 6.537, 15.11], [5.345, 4.37, 15.107], [8.962, 5.099, 15.108], [0.426, 1.497, 15.105], [7.516, 2.923, 15.122], [3.913, 2.199, 15.117], [4.621, 7.958, 15.12], [1.118, 7.272, 15.115], [0.025, 3.294, 16.848], [1.431, 5.456, 16.858], [8.595, 6.875, 16.852], [0.742, 9.021, 16.869], [2.167, 1.865, 16.864], [3.598, 4.008, 16.858], [5.017, 6.165, 16.838], [2.871, 7.597, 16.872], [4.298, 0.442, 16.87], [5.718, 2.582, 16.838], [7.156, 4.73, 16.868], [6.431, 8.282, 16.862], [7.889, 1.172, 16.862], [1.81, 3.661, 18.582], [3.231, 5.802, 18.575], [1.089, 7.23, 18.605], [2.523, 0.096, 18.598], [3.946, 2.23, 18.606], [5.373, 4.375, 18.586], [6.803, 6.514, 18.597], [4.659, 7.936, 18.61], [6.088, 0.804, 18.582], [7.512, 2.948, 18.591], [8.941, 5.077, 18.598], [8.224, 8.657, 18.582], [0.381, 1.524, 18.611], [3.586, 4.023, 20.342], [5.013, 6.149, 20.317], [2.876, 7.584, 20.346], [4.304, 0.444, 20.347], [5.728, 2.594, 20.317], [7.159, 4.733, 20.345], [8.584, 6.865, 20.332], [6.443, 8.305, 20.342], [7.87, 1.16, 20.339], [0.024, 3.304, 20.342], [1.457, 5.445, 20.325], [0.737, 9.01, 20.325], [2.164, 1.886, 20.348], [5.37, 4.378, 22.066], [6.789, 6.517, 22.061], [4.659, 7.918, 22.08], [6.074, 0.814, 22.076], [7.509, 2.95, 22.056], [8.955, 5.092, 22.077], [1.095, 7.222, 22.076], [8.242, 8.65, 22.051], [0.395, 1.513, 22.076], [1.805, 3.681, 22.083], [3.233, 5.81, 22.075], [2.514, 0.093, 22.066], [3.947, 2.235, 22.075]]}}, {"contact_face": "(111)", "contact_strains_percent": [3.8, -0.2], "area_angstrom2": 86.1, "formula": "Cd28Cu105Te32", "electron_barrier_eV": 0.19, "hole_barrier_eV": 1.05, "interface_energy_J_per_m2": null, "k_mesh": [4, 4, 1], "largest_force_eV_per_angstrom": 0.027, "relaxation_settled": true, "thickest_mixed_layer_angstrom": 0.0, "contact_atoms": 105, "contact_atoms_over_3.6_angstrom_from_the_semiconductors": 77, "structure_from_the_learned_potential": {"lattice_angstrom": [[9.278, 0.0, 0.0], [0.0, 9.278, 0.0], [-0.879, 3.779, 39.474]], "species": ["Cu", "Cu", "Cu", "Cu", "Cu", "Cu", "Cu", "Cu", "Cu", "Cu", "Cu", "Cu", "Cu", "Cu", "Cu", "Cu", "Cu", "Cu", "Cu", "Cu", "Cu", "Cu", "Cu", "Cu", "Cu", "Cu", "Cu", "Cu", "Cu", "Cu", "Te", "Te", "Te", "Te", "Cd", "Cd", "Cd", "Cd", "Te", "Te", "Te", "Te", "Cd", "Cd", "Cd", "Cd", "Te", "Te", "Te", "Te", "Cd", "Cd", "Cd", "Cd", "Te", "Te", "Te", "Te", "Cd", "Cd", "Cd", "Cd", "Te", "Te", "Te", "Te", "Cd", "Cd", "Cd", "Cd", "Te", "Te", "Te", "Te", "Cd", "Cd", "Cd", "Cd", "Te", "Te", "Te", "Te", "Cd", "Cd", "Cd", "Cd", "Te", "Te", "Te", "Te", "Cu", "Cu", "Cu", "Cu", "Cu", "Cu", "Cu", "Cu", "Cu", "Cu", "Cu", "Cu", "Cu", "Cu", "Cu", "Cu", "Cu", "Cu", "Cu", "Cu", "Cu", "Cu", "Cu", "Cu", "Cu", "Cu", "Cu", "Cu", "Cu", "Cu", "Cu", "Cu", "Cu", "Cu", "Cu", "Cu", "Cu", "Cu", "Cu", "Cu", "Cu", "Cu", "Cu", "Cu", "Cu", "Cu", "Cu", "Cu", "Cu", "Cu", "Cu", "Cu", "Cu", "Cu", "Cu", "Cu", "Cu", "Cu", "Cu", "Cu", "Cu", "Cu", "Cu", "Cu", "Cu", "Cu", "Cu", "Cu", "Cu", "Cu", "Cu", "Cu", "Cu", "Cu", "Cu"], "cartesian_positions_angstrom": [[6.878, 3.634, -15.691], [2.54, 4.866, -15.696], [1.307, 9.196, -15.696], [3.14, 7.337, -15.685], [7.481, 6.131, -15.677], [5.004, 5.476, -15.679], [8.115, 8.592, -15.672], [5.636, 7.972, -15.668], [3.802, 0.535, -15.652], [1.94, 2.397, -15.657], [0.081, 4.244, -15.654], [6.26, 1.182, -15.653], [0.678, 6.719, -15.638], [8.739, 1.773, -15.63], [4.404, 3.002, -15.598], [6.38, 5.106, -13.703], [4.567, 6.904, -13.711], [2.748, 8.69, -13.69], [8.311, 3.172, -13.656], [0.256, 8.146, -13.657], [0.862, 1.343, -13.655], [2.074, 6.299, -13.642], [7.065, 7.5, -13.638], [8.87, 5.656, -13.64], [7.683, 0.747, -13.638], [1.484, 3.79, -13.634], [3.944, 4.415, -13.632], [5.208, 0.125, -13.622], [5.836, 2.604, -13.593], [3.345, 1.934, -13.588], [7.14, 4.133, -11.482], [2.2, 0.515, -11.475], [6.835, 8.882, -11.458], [2.426, 4.963, -11.456], [4.79, 4.612, -9.878], [9.168, 0.027, -9.838], [4.512, 0.005, -9.836], [0.121, 4.63, -9.78], [4.649, 6.94, -8.231], [9.292, 6.978, -8.209], [4.653, 2.321, -8.206], [9.288, 2.313, -8.163], [6.957, 2.321, -6.536], [6.964, 6.963, -6.556], [2.35, 2.317, -6.538], [2.343, 6.954, -6.553], [6.959, 4.639, -4.92], [6.959, 9.278, -4.92], [2.32, 4.639, -4.92], [2.32, 9.278, -4.92], [0.0, 0.0, -3.28], [0.0, 4.639, -3.28], [4.639, 0.0, -3.28], [4.639, 4.639, -3.28], [0.0, 2.32, -1.64], [0.0, 6.959, -1.64], [4.639, 2.32, -1.64], [4.639, 6.959, -1.64], [2.32, 6.959, 0.0], [2.32, 2.32, 0.0], [6.959, 6.959, 0.0], [6.959, 2.32, 0.0], [2.32, 9.278, 1.64], [2.32, 4.639, 1.64], [6.959, 9.278, 1.64], [6.959, 4.639, 1.64], [4.639, 4.639, 3.28], [4.639, 0.0, 3.28], [9.278, 4.639, 3.28], [9.278, 0.0, 3.28], [4.639, 6.959, 4.92], [4.639, 2.32, 4.92], [9.278, 6.959, 4.92], [9.278, 2.32, 4.92], [6.956, 2.325, 6.554], [6.965, 6.947, 6.551], [2.319, 2.336, 6.534], [2.324, 6.942, 6.537], [2.311, 0.002, 8.161], [2.316, 4.637, 8.208], [6.925, -0.004, 8.207], [6.976, 4.638, 8.229], [9.274, 9.163, 9.778], [4.636, 4.78, 9.834], [4.598, 0.12, 9.836], [0.026, 4.5, 9.876], [8.925, 6.859, 11.453], [5.026, 2.452, 11.453], [4.108, 7.088, 11.471], [0.489, 2.146, 11.477], [2.011, 3.449, 13.586], [2.682, 5.937, 13.581], [4.49, 4.074, 13.616], [0.202, 5.339, 13.624], [0.826, 7.799, 13.632], [3.87, 1.6, 13.628], [8.239, 0.411, 13.632], [7.593, 7.21, 13.639], [6.396, 2.215, 13.638], [1.446, 0.972, 13.649], [5.749, 9.025, 13.649], [3.272, 8.421, 13.649], [5.203, 6.533, 13.689], [6.989, 4.716, 13.7], [8.786, 2.903, 13.694], [1.614, 4.878, 15.593], [2.844, 0.543, 15.624], [7.175, 8.603, 15.635], [3.433, 3.022, 15.646], [4.081, 5.479, 15.647], [0.373, 9.202, 15.65], [2.22, 7.342, 15.652], [5.922, 3.646, 15.663], [5.302, 1.166, 15.666], [8.417, 4.277, 15.672], [6.558, 6.14, 15.681], [7.765, 1.8, 15.672], [9.028, 6.741, 15.69], [0.981, 2.404, 15.683], [4.697, 7.974, 15.69], [4.857, 2.582, 17.684], [2.393, 1.945, 17.689], [9.187, 1.337, 17.688], [6.714, 0.72, 17.7], [5.482, 5.055, 17.701], [3.001, 4.43, 17.685], [0.542, 3.821, 17.689], [7.334, 3.206, 17.703], [6.11, 7.536, 17.71], [3.632, 6.896, 17.688], [1.164, 6.274, 17.688], [7.959, 5.671, 17.712], [4.236, 0.106, 17.701], [1.775, 8.756, 17.689], [8.574, 8.152, 17.696], [4.413, 3.985, 19.734], [1.94, 3.36, 19.729], [8.744, 2.749, 19.724], [6.265, 2.134, 19.734], [5.039, 6.458, 19.74], [2.565, 5.834, 19.735], [0.095, 5.219, 19.738], [6.887, 4.604, 19.742], [5.65, 8.933, 19.744], [3.18, 8.304, 19.731], [0.711, 7.689, 19.735], [7.515, 7.08, 19.744], [3.794, 1.512, 19.727], [1.318, 0.885, 19.724], [8.125, 0.274, 19.734], [3.97, 5.396, 21.783], [1.504, 4.766, 21.781], [8.295, 4.161, 21.768], [5.818, 3.539, 21.785], [4.58, 7.855, 21.779], [2.127, 7.233, 21.781], [8.924, 6.623, 21.78], [6.456, 6.003, 21.779], [5.194, 1.063, 21.766], [2.729, 0.438, 21.757], [0.248, 9.102, 21.773], [7.064, 8.488, 21.781], [3.346, 2.914, 21.768], [0.864, 2.288, 21.759], [7.682, 1.682, 21.768]]}, "structure_relaxed_in_r2scan": {"lattice_angstrom": [[9.278, 0.0, 0.0], [0.0, 9.278, 0.0], [-0.867, 3.796, 39.451]], "species": ["Cu", "Cu", "Cu", "Cu", "Cu", "Cu", "Cu", "Cu", "Cu", "Cu", "Cu", "Cu", "Cu", "Cu", "Cu", "Cu", "Cu", "Cu", "Cu", "Cu", "Cu", "Cu", "Cu", "Cu", "Cu", "Cu", "Cu", "Cu", "Cu", "Cu", "Te", "Te", "Te", "Te", "Cd", "Cd", "Cd", "Cd", "Te", "Te", "Te", "Te", "Cd", "Cd", "Cd", "Cd", "Te", "Te", "Te", "Te", "Cd", "Cd", "Cd", "Cd", "Te", "Te", "Te", "Te", "Cd", "Cd", "Cd", "Cd", "Te", "Te", "Te", "Te", "Cd", "Cd", "Cd", "Cd", "Te", "Te", "Te", "Te", "Cd", "Cd", "Cd", "Cd", "Te", "Te", "Te", "Te", "Cd", "Cd", "Cd", "Cd", "Te", "Te", "Te", "Te", "Cu", "Cu", "Cu", "Cu", "Cu", "Cu", "Cu", "Cu", "Cu", "Cu", "Cu", "Cu", "Cu", "Cu", "Cu", "Cu", "Cu", "Cu", "Cu", "Cu", "Cu", "Cu", "Cu", "Cu", "Cu", "Cu", "Cu", "Cu", "Cu", "Cu", "Cu", "Cu", "Cu", "Cu", "Cu", "Cu", "Cu", "Cu", "Cu", "Cu", "Cu", "Cu", "Cu", "Cu", "Cu", "Cu", "Cu", "Cu", "Cu", "Cu", "Cu", "Cu", "Cu", "Cu", "Cu", "Cu", "Cu", "Cu", "Cu", "Cu", "Cu", "Cu", "Cu", "Cu", "Cu", "Cu", "Cu", "Cu", "Cu", "Cu", "Cu", "Cu", "Cu", "Cu", "Cu"], "cartesian_positions_angstrom": [[6.885, 3.64, -15.678], [2.552, 4.877, -15.681], [1.312, 9.208, -15.686], [3.145, 7.346, -15.681], [7.487, 6.131, -15.672], [5.014, 5.479, -15.671], [8.111, 8.594, -15.664], [5.64, 7.976, -15.66], [3.8, 0.54, -15.646], [1.943, 2.401, -15.661], [0.083, 4.246, -15.653], [6.261, 1.185, -15.652], [0.683, 6.721, -15.653], [8.733, 1.766, -15.636], [4.4, 3.005, -15.608], [6.397, 5.104, -13.682], [4.577, 6.909, -13.702], [2.753, 8.7, -13.675], [8.319, 3.18, -13.657], [0.257, 8.146, -13.678], [0.864, 1.343, -13.654], [2.077, 6.314, -13.643], [7.079, 7.492, -13.638], [8.896, 5.663, -13.65], [7.679, 0.747, -13.626], [1.498, 3.792, -13.645], [3.96, 4.423, -13.625], [5.206, 0.125, -13.623], [5.835, 2.596, -13.612], [3.357, 1.952, -13.594], [7.071, 4.047, -11.474], [2.224, 0.558, -11.472], [6.849, 8.834, -11.456], [2.403, 4.99, -11.466], [4.752, 4.618, -9.877], [9.188, 0.021, -9.865], [4.533, 0.012, -9.847], [0.076, 4.63, -9.835], [4.64, 6.945, -8.221], [9.28, 6.967, -8.218], [4.639, 2.32, -8.19], [9.276, 2.315, -8.18], [6.955, 2.322, -6.552], [6.958, 6.962, -6.571], [2.324, 2.317, -6.554], [2.326, 6.953, -6.569], [6.959, 4.639, -4.92], [6.959, 9.278, -4.92], [2.32, 4.639, -4.92], [2.32, 9.278, -4.92], [0.0, 0.0, -3.28], [0.0, 4.639, -3.28], [4.639, 0.0, -3.28], [4.639, 4.639, -3.28], [0.0, 2.32, -1.64], [0.0, 6.959, -1.64], [4.639, 2.32, -1.64], [4.639, 6.959, -1.64], [2.32, 6.959, 0.0], [2.32, 2.32, 0.0], [6.959, 6.959, 0.0], [6.959, 2.32, 0.0], [2.32, 9.278, 1.64], [2.32, 4.639, 1.64], [6.959, 9.278, 1.64], [6.959, 4.639, 1.64], [4.639, 4.639, 3.28], [4.639, 0.0, 3.28], [9.278, 4.639, 3.28], [9.278, 0.0, 3.28], [4.639, 6.959, 4.92], [4.639, 2.32, 4.92], [9.278, 6.959, 4.92], [9.278, 2.32, 4.92], [6.954, 2.324, 6.571], [6.964, 6.959, 6.569], [2.317, 2.33, 6.553], [2.322, 6.959, 6.554], [2.317, 0.007, 8.181], [2.318, 4.645, 8.19], [6.943, 0.002, 8.22], [6.971, 4.642, 8.22], [9.281, 9.207, 9.837], [4.628, 4.759, 9.848], [4.61, 0.098, 9.866], [0.02, 4.537, 9.877], [8.905, 6.882, 11.468], [5.063, 2.438, 11.458], [4.064, 7.064, 11.474], [0.576, 2.216, 11.477], [2.018, 3.444, 13.615], [2.662, 5.922, 13.597], [4.488, 4.073, 13.626], [0.19, 5.32, 13.628], [0.821, 7.781, 13.649], [3.868, 1.6, 13.628], [8.228, 0.382, 13.655], [7.578, 7.2, 13.645], [6.399, 2.199, 13.642], [1.433, 0.96, 13.66], [5.745, 9.021, 13.68], [3.27, 8.415, 13.658], [5.19, 6.525, 13.68], [6.982, 4.701, 13.706], [8.787, 2.881, 13.684], [1.607, 4.877, 15.612], [2.846, 0.544, 15.64], [7.169, 8.594, 15.657], [3.426, 3.016, 15.656], [4.071, 5.477, 15.65], [0.367, 9.194, 15.658], [2.211, 7.335, 15.665], [5.914, 3.636, 15.664], [5.295, 1.166, 15.667], [8.411, 4.262, 15.674], [6.544, 6.131, 15.685], [7.759, 1.79, 15.676], [9.013, 6.725, 15.685], [0.972, 2.392, 15.682], [4.682, 7.965, 15.69], [4.86, 2.585, 17.685], [2.392, 1.951, 17.69], [9.188, 1.335, 17.69], [6.717, 0.723, 17.706], [5.487, 5.054, 17.702], [3.006, 4.435, 17.694], [0.546, 3.818, 17.686], [7.333, 3.213, 17.703], [6.106, 7.541, 17.707], [3.631, 6.897, 17.693], [1.161, 6.277, 17.691], [7.955, 5.67, 17.712], [4.247, 0.106, 17.701], [1.782, 8.762, 17.696], [8.579, 8.152, 17.698], [4.421, 3.984, 19.728], [1.942, 3.364, 19.72], [8.745, 2.751, 19.716], [6.264, 2.141, 19.728], [5.041, 6.462, 19.736], [2.562, 5.843, 19.728], [0.096, 5.216, 19.731], [6.89, 4.61, 19.735], [5.654, 8.938, 19.74], [3.189, 8.309, 19.725], [0.713, 7.692, 19.728], [7.508, 7.084, 19.736], [3.794, 1.514, 19.721], [1.32, 0.897, 19.72], [8.13, 0.275, 19.728], [3.972, 5.399, 21.762], [1.509, 4.773, 21.763], [8.3, 4.158, 21.755], [5.821, 3.544, 21.771], [4.588, 7.858, 21.77], [2.13, 7.244, 21.764], [8.923, 6.623, 21.76], [6.455, 6.013, 21.766], [5.194, 1.072, 21.753], [2.736, 0.449, 21.743], [0.255, 9.104, 21.758], [7.071, 8.495, 21.766], [3.352, 2.918, 21.754], [0.865, 2.299, 21.748], [7.684, 1.688, 21.75]]}}, {"contact_face": "(100)", "contact_strains_percent": [-0.5, -0.5], "area_angstrom2": 107.6, "formula": "Cd35Cu136Te41", "electron_barrier_eV": 0.28, "hole_barrier_eV": 0.96, "interface_energy_J_per_m2": null, "rough_electron_barriers_at_the_semiconductors_upper_and_lower_faces_from_the_field_in_its_middle_eV": [0.03, 0.53], "k_mesh": [4, 4, 1], "largest_force_eV_per_angstrom": 0.029, "relaxation_settled": true, "thickest_mixed_layer_angstrom": 0.0, "contact_atoms": 136, "contact_atoms_over_3.6_angstrom_from_the_semiconductors": 102, "structure_from_the_learned_potential": {"lattice_angstrom": [[4.639, 9.278, 0.0], [-9.278, 4.639, 0.0], [0.053, 3.067, 39.309]], "species": ["Cu", "Cu", "Cu", "Cu", "Cu", "Cu", "Cu", "Cu", "Cu", "Cu", "Cu", "Cu", "Cu", "Cu", "Cu", "Cu", "Cu", "Cu", "Cu", "Cu", "Cu", "Cu", "Cu", "Cu", "Cu", "Cu", "Cu", "Cu", "Cu", "Cu", "Cu", "Cu", "Cu", "Cu", "Te", "Te", "Te", "Te", "Te", "Cd", "Cd", "Cd", "Cd", "Cd", "Te", "Te", "Te", "Te", "Te", "Cd", "Cd", "Cd", "Cd", "Cd", "Te", "Te", "Te", "Te", "Te", "Cd", "Cd", "Cd", "Cd", "Cd", "Te", "Te", "Te", "Te", "Te", "Cd", "Cd", "Cd", "Cd", "Cd", "Te", "Te", "Te", "Te", "Te", "Cd", "Cd", "Cd", "Cd", "Cd", "Te", "Te", "Te", "Te", "Te", "Cd", "Cd", "Cd", "Cd", "Cd", "Te", "Te", "Te", "Te", "Te", "Cd", "Cd", "Cd", "Cd", "Cd", "Te", "Te", "Te", "Te", "Te", "Te", "Cu", "Cu", "Cu", "Cu", "Cu", "Cu", "Cu", "Cu", "Cu", "Cu", "Cu", "Cu", "Cu", "Cu", "Cu", "Cu", "Cu", "Cu", "Cu", "Cu", "Cu", "Cu", "Cu", "Cu", "Cu", "Cu", "Cu", "Cu", "Cu", "Cu", "Cu", "Cu", "Cu", "Cu", "Cu", "Cu", "Cu", "Cu", "Cu", "Cu", "Cu", "Cu", "Cu", "Cu", "Cu", "Cu", "Cu", "Cu", "Cu", "Cu", "Cu", "Cu", "Cu", "Cu", "Cu", "Cu", "Cu", "Cu", "Cu", "Cu", "Cu", "Cu", "Cu", "Cu", "Cu", "Cu", "Cu", "Cu", "Cu", "Cu", "Cu", "Cu", "Cu", "Cu", "Cu", "Cu", "Cu", "Cu", "Cu", "Cu", "Cu", "Cu", "Cu", "Cu", "Cu", "Cu", "Cu", "Cu", "Cu", "Cu", "Cu", "Cu", "Cu", "Cu", "Cu", "Cu", "Cu", "Cu", "Cu", "Cu", "Cu", "Cu"], "cartesian_positions_angstrom": [[-4.027, 4.961, -14.982], [-5.967, 6.614, -14.973], [-0.483, 5.224, -14.972], [-2.378, 6.881, -14.978], [1.187, 7.137, -14.959], [-2.124, 3.32, -14.958], [-4.292, 8.53, -14.958], [-0.744, 8.788, -14.957], [-7.604, 4.663, -14.918], [0.883, 10.698, -14.926], [-6.193, 10.152, -14.912], [1.399, 3.571, -14.922], [-5.657, 3.052, -14.92], [2.817, 9.042, -14.891], [-2.681, 10.433, -14.899], [-0.231, 1.682, -14.898], [-4.57, 12.044, -14.861], [-4.167, 6.726, -13.283], [-0.578, 7.011, -13.245], [-5.75, 4.87, -13.201], [0.982, 8.891, -13.176], [1.228, 5.327, -13.174], [-0.845, 10.544, -13.174], [-3.9, 3.247, -13.173], [-0.409, 3.478, -13.146], [-7.743, 6.507, -13.138], [-6.051, 8.312, -13.138], [4.56, 9.189, -13.063], [-2.507, 8.53, -13.093], [-2.241, 5.238, -13.108], [-4.416, 10.255, -13.049], [-2.018, 1.577, -13.053], [2.927, 7.213, -13.016], [-2.763, 12.204, -13.01], [-7.312, 4.892, -11.16], [2.567, 9.056, -11.144], [-6.481, 9.893, -11.141], [-2.308, 3.546, -11.126], [-2.35, 10.239, -11.111], [-4.233, 7.893, -10.956], [-0.28, 5.724, -10.928], [-4.765, 4.487, -9.768], [0.048, 9.367, -9.705], [4.607, 9.291, -8.927], [-0.05, 6.904, -8.344], [-4.592, 6.924, -8.327], [0.036, 2.636, -8.231], [0.009, 11.589, -7.988], [-4.648, 11.324, -8.184], [2.339, 6.945, -6.59], [-2.162, 2.331, -6.526], [-2.314, 6.952, -6.591], [-2.435, 11.596, -6.512], [-6.992, 6.969, -6.59], [2.32, 9.278, -4.92], [-2.32, 4.639, -4.92], [-2.32, 9.278, -4.92], [-6.959, 4.639, -4.92], [-6.959, 9.278, -4.92], [-4.639, 9.278, -3.28], [0.0, 0.0, -3.28], [0.0, 4.639, -3.28], [0.0, 9.278, -3.28], [-4.639, 4.639, -3.28], [-4.639, 11.598, -1.64], [0.0, 2.32, -1.64], [0.0, 6.959, -1.64], [0.0, 11.598, -1.64], [-4.639, 6.959, -1.64], [-2.32, 6.959, 0.0], [-2.32, 11.598, 0.0], [-6.959, 6.959, 0.0], [2.32, 6.959, 0.0], [-2.32, 2.32, 0.0], [-2.32, 9.278, 1.64], [-6.959, 4.639, 1.64], [-6.959, 9.278, 1.64], [2.32, 9.278, 1.64], [-2.32, 4.639, 1.64], [0.0, 4.639, 3.28], [0.0, 9.278, 3.28], [-4.639, 4.639, 3.28], [-4.639, 9.278, 3.28], [0.0, 0.0, 3.28], [0.0, 6.959, 4.92], [0.0, 11.598, 4.92], [-4.639, 6.959, 4.92], [-4.639, 11.598, 4.92], [0.0, 2.32, 4.92], [-6.959, 6.869, 6.533], [2.33, 6.964, 6.528], [-2.316, 2.252, 6.508], [-2.318, 7.11, 6.536], [-2.323, 11.584, 6.562], [-2.326, 4.663, 8.015], [-6.937, 9.24, 8.125], [2.317, 9.263, 8.222], [-7.032, 4.604, 8.283], [-2.356, 9.332, 8.333], [-0.035, 4.683, 9.605], [-4.587, 4.56, 9.678], [0.025, 9.285, 9.922], [-4.756, 9.171, 9.945], [4.562, 9.319, 10.01], [-3.75, 2.39, 11.461], [-4.34, 6.776, 11.464], [-5.778, 11.523, 11.499], [0.194, 2.532, 11.491], [-0.281, 6.848, 11.491], [-2.494, 11.682, 11.707], [-2.142, 6.446, 13.411], [-1.75, 2.808, 13.421], [1.471, 6.691, 13.475], [-0.18, 4.78, 13.507], [-7.533, 7.756, 13.546], [-3.695, 4.466, 13.534], [-5.643, 6.117, 13.587], [-5.925, 9.689, 13.59], [-0.665, 11.827, 13.595], [-7.226, 4.189, 13.614], [3.121, 8.569, 13.615], [1.229, 10.172, 13.621], [-2.356, 9.931, 13.633], [-4.266, 11.57, 13.642], [-0.452, 8.351, 13.628], [-4.016, 8.097, 13.658], [0.134, 1.128, 13.656], [-1.932, 4.627, 15.278], [1.582, 4.9, 15.322], [-0.319, 6.518, 15.343], [-3.819, 6.242, 15.354], [-5.802, 7.912, 15.362], [-2.216, 8.17, 15.366], [-7.369, 5.967, 15.363], [-3.529, 2.723, 15.358], [-1.658, 1.064, 15.362], [-5.454, 4.35, 15.368], [1.34, 8.428, 15.367], [-0.046, 3.0, 15.354], [3.219, 6.794, 15.4], [-0.557, 10.069, 15.398], [-4.138, 9.802, 15.411], [-4.385, 13.344, 15.41], [-2.464, 11.71, 15.422], [-0.434, 8.289, 17.176], [-2.067, 6.388, 17.158], [-3.688, 4.486, 17.172], [-0.681, 11.854, 17.164], [-2.34, 9.93, 17.194], [-3.991, 8.017, 17.168], [-5.607, 6.129, 17.161], [-7.242, 4.214, 17.191], [-4.261, 11.573, 17.177], [-5.916, 9.66, 17.192], [-7.546, 7.758, 17.16], [0.114, 1.218, 17.164], [3.106, 8.574, 17.191], [1.457, 6.656, 17.163], [-0.173, 4.757, 17.158], [-1.794, 2.852, 17.156], [1.216, 10.214, 17.178], [-2.209, 8.161, 18.974], [-3.841, 6.253, 18.974], [-5.472, 4.348, 18.969], [-2.473, 11.713, 18.974], [-4.122, 9.8, 18.974], [-5.762, 7.891, 18.974], [-7.389, 5.986, 18.966], [-4.388, 13.354, 18.968], [3.244, 6.799, 18.977], [1.601, 4.887, 18.976], [-0.028, 2.982, 18.972], [-1.654, 1.075, 18.972], [1.339, 8.435, 18.975], [-0.299, 6.521, 18.977], [-1.931, 4.616, 18.972], [-3.563, 2.709, 18.975], [-0.562, 10.076, 18.973], [-3.985, 8.028, 20.77], [-5.62, 6.117, 20.773], [-7.254, 4.213, 20.768], [-4.254, 11.583, 20.77], [-5.899, 9.666, 20.775], [-7.534, 7.748, 20.773], [0.12, 1.208, 20.777], [3.119, 8.579, 20.772], [1.477, 6.661, 20.776], [-0.165, 4.744, 20.779], [-1.79, 2.841, 20.778], [1.218, 10.211, 20.775], [-0.428, 8.3, 20.769], [-2.07, 6.385, 20.769], [-3.704, 4.478, 20.777], [-0.698, 11.855, 20.772], [-2.341, 9.942, 20.768], [-5.768, 7.888, 22.573], [-7.39, 5.978, 22.594], [-4.384, 13.361, 22.574], [3.244, 6.811, 22.578], [1.597, 4.875, 22.573], [-0.023, 2.971, 22.593], [-1.64, 1.073, 22.587], [1.355, 8.429, 22.581], [-0.297, 6.517, 22.556], [-1.929, 4.604, 22.592], [-3.552, 2.711, 22.576], [-0.554, 10.078, 22.544], [-2.203, 8.164, 22.562], [-3.842, 6.247, 22.555], [-5.486, 4.351, 22.577], [-2.47, 11.727, 22.574], [-4.12, 9.811, 22.548]]}, "structure_relaxed_in_r2scan": {"lattice_angstrom": [[4.639, 9.278, 0.0], [-9.278, 4.639, 0.0], [0.047, 3.068, 39.36]], "species": ["Cu", "Cu", "Cu", "Cu", "Cu", "Cu", "Cu", "Cu", "Cu", "Cu", "Cu", "Cu", "Cu", "Cu", "Cu", "Cu", "Cu", "Cu", "Cu", "Cu", "Cu", "Cu", "Cu", "Cu", "Cu", "Cu", "Cu", "Cu", "Cu", "Cu", "Cu", "Cu", "Cu", "Cu", "Te", "Te", "Te", "Te", "Te", "Cd", "Cd", "Cd", "Cd", "Cd", "Te", "Te", "Te", "Te", "Te", "Cd", "Cd", "Cd", "Cd", "Cd", "Te", "Te", "Te", "Te", "Te", "Cd", "Cd", "Cd", "Cd", "Cd", "Te", "Te", "Te", "Te", "Te", "Cd", "Cd", "Cd", "Cd", "Cd", "Te", "Te", "Te", "Te", "Te", "Cd", "Cd", "Cd", "Cd", "Cd", "Te", "Te", "Te", "Te", "Te", "Cd", "Cd", "Cd", "Cd", "Cd", "Te", "Te", "Te", "Te", "Te", "Cd", "Cd", "Cd", "Cd", "Cd", "Te", "Te", "Te", "Te", "Te", "Te", "Cu", "Cu", "Cu", "Cu", "Cu", "Cu", "Cu", "Cu", "Cu", "Cu", "Cu", "Cu", "Cu", "Cu", "Cu", "Cu", "Cu", "Cu", "Cu", "Cu", "Cu", "Cu", "Cu", "Cu", "Cu", "Cu", "Cu", "Cu", "Cu", "Cu", "Cu", "Cu", "Cu", "Cu", "Cu", "Cu", "Cu", "Cu", "Cu", "Cu", "Cu", "Cu", "Cu", "Cu", "Cu", "Cu", "Cu", "Cu", "Cu", "Cu", "Cu", "Cu", "Cu", "Cu", "Cu", "Cu", "Cu", "Cu", "Cu", "Cu", "Cu", "Cu", "Cu", "Cu", "Cu", "Cu", "Cu", "Cu", "Cu", "Cu", "Cu", "Cu", "Cu", "Cu", "Cu", "Cu", "Cu", "Cu", "Cu", "Cu", "Cu", "Cu", "Cu", "Cu", "Cu", "Cu", "Cu", "Cu", "Cu", "Cu", "Cu", "Cu", "Cu", "Cu", "Cu", "Cu", "Cu", "Cu", "Cu", "Cu", "Cu", "Cu"], "cartesian_positions_angstrom": [[-4.017, 4.963, -14.993], [-5.963, 6.608, -14.988], [-0.482, 5.216, -14.982], [-2.376, 6.878, -14.987], [1.195, 7.137, -14.968], [-2.124, 3.323, -14.948], [-4.29, 8.536, -14.948], [-0.753, 8.793, -14.963], [-7.612, 4.664, -14.915], [0.892, 10.697, -14.942], [-6.194, 10.146, -14.899], [1.403, 3.572, -14.928], [-5.67, 3.057, -14.933], [2.818, 9.038, -14.886], [-2.69, 10.44, -14.889], [-0.236, 1.674, -14.907], [-4.578, 12.042, -14.852], [-4.155, 6.719, -13.28], [-0.579, 7.013, -13.258], [-5.754, 4.878, -13.213], [0.974, 8.889, -13.185], [1.215, 5.314, -13.173], [-0.841, 10.554, -13.173], [-3.91, 3.242, -13.18], [-0.406, 3.459, -13.14], [-7.759, 6.511, -13.133], [-6.05, 8.288, -13.134], [4.554, 9.188, -13.053], [-2.497, 8.545, -13.092], [-2.236, 5.225, -13.112], [-4.424, 10.271, -13.024], [-2.026, 1.58, -13.047], [2.913, 7.202, -13.004], [-2.761, 12.212, -13.002], [-7.29, 4.907, -11.162], [2.545, 9.053, -11.148], [-6.512, 9.851, -11.139], [-2.364, 3.567, -11.111], [-2.317, 10.258, -11.096], [-4.208, 7.92, -10.986], [-0.32, 5.722, -10.964], [-4.778, 4.497, -9.708], [0.054, 9.353, -9.674], [4.598, 9.282, -8.982], [-0.04, 6.871, -8.343], [-4.601, 6.965, -8.333], [0.041, 2.629, -8.245], [0.007, 11.58, -7.958], [-4.648, 11.321, -8.182], [2.35, 6.951, -6.595], [-2.148, 2.33, -6.536], [-2.317, 6.953, -6.614], [-2.446, 11.598, -6.512], [-7.005, 6.965, -6.597], [2.32, 9.278, -4.92], [-2.32, 4.639, -4.92], [-2.32, 9.278, -4.92], [-6.959, 4.639, -4.92], [-6.959, 9.278, -4.92], [-4.639, 9.278, -3.28], [0.0, 0.0, -3.28], [0.0, 4.639, -3.28], [0.0, 9.278, -3.28], [-4.639, 4.639, -3.28], [-4.639, 11.598, -1.64], [0.0, 2.32, -1.64], [0.0, 6.959, -1.64], [0.0, 11.598, -1.64], [-4.639, 6.959, -1.64], [-2.32, 6.959, 0.0], [-2.32, 11.598, 0.0], [-6.959, 6.959, 0.0], [2.32, 6.959, 0.0], [-2.32, 2.32, 0.0], [-2.32, 9.278, 1.64], [-6.959, 4.639, 1.64], [-6.959, 9.278, 1.64], [2.32, 9.278, 1.64], [-2.32, 4.639, 1.64], [0.0, 4.639, 3.28], [0.0, 9.278, 3.28], [-4.639, 4.639, 3.28], [-4.639, 9.278, 3.28], [0.0, 0.0, 3.28], [0.0, 6.959, 4.92], [0.0, 11.598, 4.92], [-4.639, 6.959, 4.92], [-4.639, 11.598, 4.92], [0.0, 2.32, 4.92], [-6.96, 6.883, 6.536], [2.327, 6.963, 6.538], [-2.319, 2.26, 6.516], [-2.319, 7.09, 6.541], [-2.323, 11.58, 6.566], [-2.333, 4.659, 8.02], [-6.954, 9.24, 8.118], [2.316, 9.265, 8.191], [-7.018, 4.61, 8.24], [-2.366, 9.319, 8.3], [-0.048, 4.678, 9.624], [-4.603, 4.566, 9.689], [0.012, 9.273, 9.887], [-4.76, 9.156, 9.921], [4.577, 9.336, 9.957], [-3.791, 2.356, 11.412], [-4.325, 6.79, 11.453], [-5.71, 11.546, 11.435], [0.18, 2.503, 11.483], [-0.246, 6.862, 11.488], [-2.489, 11.694, 11.674], [-2.124, 6.446, 13.42], [-1.761, 2.817, 13.422], [1.488, 6.685, 13.474], [-0.18, 4.781, 13.502], [-7.528, 7.755, 13.542], [-3.683, 4.48, 13.542], [-5.635, 6.116, 13.579], [-5.921, 9.678, 13.588], [-0.653, 11.837, 13.57], [-7.231, 4.201, 13.6], [3.121, 8.576, 13.616], [1.237, 10.174, 13.612], [-2.345, 9.927, 13.615], [-4.271, 11.566, 13.614], [-0.438, 8.354, 13.627], [-4.012, 8.099, 13.654], [0.128, 1.133, 13.658], [-1.926, 4.632, 15.275], [1.582, 4.898, 15.321], [-0.313, 6.519, 15.341], [-3.815, 6.249, 15.356], [-5.794, 7.906, 15.367], [-2.206, 8.17, 15.365], [-7.371, 5.968, 15.363], [-3.538, 2.725, 15.352], [-1.666, 1.072, 15.367], [-5.452, 4.349, 15.362], [1.344, 8.424, 15.371], [-0.046, 3.006, 15.346], [3.23, 6.788, 15.387], [-0.554, 10.079, 15.396], [-4.129, 9.806, 15.408], [-4.381, 13.336, 15.406], [-2.464, 11.712, 15.394], [-0.428, 8.293, 17.187], [-2.062, 6.392, 17.17], [-3.686, 4.489, 17.179], [-0.689, 11.857, 17.167], [-2.335, 9.935, 17.205], [-3.987, 8.022, 17.178], [-5.606, 6.127, 17.171], [-7.239, 4.211, 17.194], [-4.255, 11.573, 17.179], [-5.914, 9.658, 17.199], [-7.548, 7.755, 17.172], [0.11, 1.219, 17.162], [3.106, 8.574, 17.196], [1.467, 6.655, 17.166], [-0.172, 4.756, 17.167], [-1.799, 2.856, 17.161], [1.215, 10.216, 17.192], [-2.204, 8.16, 18.988], [-3.842, 6.258, 18.994], [-5.472, 4.347, 18.981], [-2.474, 11.714, 18.996], [-4.123, 9.803, 18.985], [-5.758, 7.887, 18.994], [-7.394, 5.982, 18.974], [-4.391, 13.353, 18.97], [3.246, 6.8, 18.992], [1.6, 4.888, 18.984], [-0.03, 2.98, 18.987], [-1.658, 1.08, 18.981], [1.34, 8.432, 18.988], [-0.292, 6.524, 18.997], [-1.931, 4.62, 18.979], [-3.569, 2.71, 18.993], [-0.559, 10.083, 18.99], [-3.982, 8.03, 20.796], [-5.626, 6.118, 20.798], [-7.258, 4.213, 20.792], [-4.257, 11.585, 20.794], [-5.902, 9.668, 20.796], [-7.535, 7.748, 20.787], [0.116, 1.206, 20.796], [3.115, 8.582, 20.791], [1.482, 6.66, 20.802], [-0.169, 4.742, 20.8], [-1.798, 2.845, 20.796], [1.219, 10.207, 20.796], [-0.428, 8.304, 20.793], [-2.068, 6.388, 20.791], [-3.704, 4.478, 20.803], [-0.702, 11.857, 20.799], [-2.342, 9.942, 20.791], [-5.771, 7.89, 22.601], [-7.399, 5.979, 22.628], [-4.391, 13.36, 22.611], [3.243, 6.814, 22.616], [1.593, 4.875, 22.606], [-0.027, 2.97, 22.618], [-1.643, 1.074, 22.621], [1.352, 8.43, 22.616], [-0.301, 6.516, 22.583], [-1.933, 4.606, 22.629], [-3.559, 2.708, 22.606], [-0.558, 10.081, 22.579], [-2.201, 8.162, 22.6], [-3.847, 6.251, 22.585], [-5.492, 4.35, 22.612], [-2.477, 11.728, 22.615], [-4.12, 9.815, 22.578]]}}, {"contact_face": "(100)", "contact_strains_percent": [-0.5, -0.5], "area_angstrom2": 107.6, "formula": "Cd35Cu135Te40", "electron_barrier_eV": 0.27, "hole_barrier_eV": 0.98, "interface_energy_J_per_m2": null, "rough_electron_barriers_at_the_semiconductors_upper_and_lower_faces_from_the_field_in_its_middle_eV": [0.37, 0.17], "k_mesh": [4, 4, 1], "largest_force_eV_per_angstrom": 0.057, "relaxation_settled": true, "thickest_mixed_layer_angstrom": 0.0, "contact_atoms": 135, "contact_atoms_over_3.6_angstrom_from_the_semiconductors": 102, "structure_from_the_learned_potential": {"lattice_angstrom": [[4.639, 9.278, 0.0], [-9.278, 4.639, 0.0], [4.795, 2.289, 39.298]], "species": ["Cu", "Cu", "Cu", "Cu", "Cu", "Cu", "Cu", "Cu", "Cu", "Cu", "Cu", "Cu", "Cu", "Cu", "Cu", "Cu", "Cu", "Cu", "Cu", "Cu", "Cu", "Cu", "Cu", "Cu", "Cu", "Cu", "Cu", "Cu", "Cu", "Cu", "Cu", "Cu", "Cu", "Cu", "Te", "Te", "Te", "Te", "Te", "Cd", "Cd", "Cd", "Cd", "Cd", "Te", "Te", "Te", "Te", "Te", "Cd", "Cd", "Cd", "Cd", "Cd", "Te", "Te", "Te", "Te", "Te", "Cd", "Cd", "Cd", "Cd", "Cd", "Te", "Te", "Te", "Te", "Te", "Cd", "Cd", "Cd", "Cd", "Cd", "Te", "Te", "Te", "Te", "Te", "Cd", "Cd", "Cd", "Cd", "Cd", "Te", "Te", "Te", "Te", "Te", "Cd", "Cd", "Cd", "Cd", "Cd", "Te", "Te", "Te", "Te", "Te", "Cd", "Cd", "Cd", "Cd", "Cd", "Te", "Te", "Te", "Te", "Te", "Cu", "Cu", "Cu", "Cu", "Cu", "Cu", "Cu", "Cu", "Cu", "Cu", "Cu", "Cu", "Cu", "Cu", "Cu", "Cu", "Cu", "Cu", "Cu", "Cu", "Cu", "Cu", "Cu", "Cu", "Cu", "Cu", "Cu", "Cu", "Cu", "Cu", "Cu", "Cu", "Cu", "Cu", "Cu", "Cu", "Cu", "Cu", "Cu", "Cu", "Cu", "Cu", "Cu", "Cu", "Cu", "Cu", "Cu", "Cu", "Cu", "Cu", "Cu", "Cu", "Cu", "Cu", "Cu", "Cu", "Cu", "Cu", "Cu", "Cu", "Cu", "Cu", "Cu", "Cu", "Cu", "Cu", "Cu", "Cu", "Cu", "Cu", "Cu", "Cu", "Cu", "Cu", "Cu", "Cu", "Cu", "Cu", "Cu", "Cu", "Cu", "Cu", "Cu", "Cu", "Cu", "Cu", "Cu", "Cu", "Cu", "Cu", "Cu", "Cu", "Cu", "Cu", "Cu", "Cu", "Cu", "Cu", "Cu", "Cu", "Cu"], "cartesian_positions_angstrom": [[-6.829, 8.747, -15.422], [-2.458, 5.161, -15.422], [-7.36, 6.298, -15.399], [-1.929, 7.61, -15.399], [1.067, 9.528, -15.364], [-4.39, 8.168, -15.375], [3.562, 9.02, -15.364], [-0.004, 4.634, -15.378], [-4.894, 5.742, -15.376], [2.984, 6.58, -15.365], [-3.266, 13.08, -15.358], [-2.995, 2.688, -15.363], [-1.384, 10.108, -15.359], [-3.843, 10.666, -15.336], [-5.444, 3.244, -15.336], [-0.527, 2.18, -15.315], [0.517, 7.088, -15.315], [-2.952, 9.08, -13.686], [-6.338, 4.832, -13.69], [-4.793, 12.18, -13.593], [0.144, 11.009, -13.593], [-0.973, 6.122, -13.597], [-5.346, 9.736, -13.589], [0.965, 3.15, -13.595], [-1.483, 3.652, -13.584], [-3.941, 4.178, -13.587], [2.006, 8.028, -13.574], [-2.018, 1.242, -13.571], [-5.86, 7.266, -13.574], [1.475, 5.617, -13.58], [-3.422, 6.644, -13.572], [-8.797, 5.344, -13.539], [-0.49, 8.568, -13.542], [-2.324, 11.595, -13.379], [-6.875, 8.85, -11.558], [-2.395, 5.051, -11.556], [-2.016, 9.647, -11.449], [-7.245, 4.26, -11.446], [2.332, 9.266, -11.376], [-4.437, 9.253, -9.957], [0.006, 4.639, -9.922], [-4.829, 4.656, -9.953], [0.14, 9.312, -9.624], [4.524, 9.245, -9.619], [-4.63, 6.956, -8.276], [0.004, 6.905, -8.196], [0.012, 2.375, -8.193], [-4.615, 2.427, -8.165], [-4.65, 11.486, -8.17], [2.314, 6.944, -6.528], [-2.295, 2.333, -6.526], [-2.344, 6.947, -6.557], [-2.313, 11.597, -6.542], [-6.912, 6.969, -6.557], [2.32, 9.278, -4.92], [-2.32, 4.639, -4.92], [-2.32, 9.278, -4.92], [-6.959, 4.639, -4.92], [-6.959, 9.278, -4.92], [-4.639, 9.278, -3.28], [0.0, 0.0, -3.28], [0.0, 4.639, -3.28], [0.0, 9.278, -3.28], [-4.639, 4.639, -3.28], [-4.639, 11.598, -1.64], [0.0, 2.32, -1.64], [0.0, 6.959, -1.64], [0.0, 11.598, -1.64], [-4.639, 6.959, -1.64], [-2.32, 6.959, 0.0], [-2.32, 11.598, 0.0], [-6.959, 6.959, 0.0], [2.32, 6.959, 0.0], [-2.32, 2.32, 0.0], [-2.32, 9.278, 1.64], [-6.959, 4.639, 1.64], [-6.959, 9.278, 1.64], [2.32, 9.278, 1.64], [-2.32, 4.639, 1.64], [0.0, 4.639, 3.28], [0.0, 9.278, 3.28], [-4.639, 4.639, 3.28], [-4.639, 9.278, 3.28], [0.0, 0.0, 3.28], [0.0, 6.959, 4.92], [0.0, 11.598, 4.92], [-4.639, 6.959, 4.92], [-4.639, 11.598, 4.92], [0.0, 2.32, 4.92], [-6.956, 7.187, 6.508], [2.303, 6.848, 6.571], [-2.311, 2.238, 6.59], [-2.298, 7.037, 6.579], [-2.293, 11.512, 6.508], [-7.171, 4.682, 7.937], [2.107, 4.654, 8.306], [-2.241, 4.634, 8.203], [2.096, 9.196, 8.241], [-2.147, 9.316, 8.295], [-4.794, 4.984, 9.277], [-4.69, 9.596, 9.458], [4.523, 8.822, 9.579], [0.025, 9.208, 10.345], [-1.837, 4.589, 11.025], [-4.234, 7.224, 11.126], [0.703, 6.445, 11.151], [-5.117, 2.743, 11.172], [-0.211, 1.892, 11.222], [-4.547, 11.508, 11.7], [-2.229, 11.048, 13.032], [2.472, 7.435, 13.042], [-0.071, 8.044, 13.056], [-5.025, 9.151, 13.08], [0.377, 10.457, 13.082], [-8.611, 4.667, 13.095], [-2.558, 8.511, 13.094], [2.862, 9.978, 13.096], [-3.63, 3.644, 13.117], [-3.086, 6.05, 13.14], [1.779, 4.993, 13.159], [-6.128, 4.202, 13.167], [-5.6, 6.65, 13.189], [-8.009, 7.174, 13.192], [-0.668, 5.585, 13.2], [-1.224, 3.16, 13.228], [1.395, 8.989, 14.832], [-1.099, 9.51, 14.827], [-7.08, 5.664, 14.909], [-6.53, 8.164, 14.904], [-3.523, 10.054, 14.903], [3.807, 8.413, 14.913], [-2.179, 4.616, 14.928], [-3.026, 12.52, 14.928], [-5.964, 10.592, 14.926], [-5.21, 2.677, 14.923], [-1.606, 7.083, 14.936], [0.874, 6.543, 14.933], [-4.061, 7.62, 14.936], [-4.626, 5.142, 14.947], [-2.749, 2.142, 14.939], [-0.272, 1.575, 14.957], [0.308, 4.064, 14.974], [1.801, 5.015, 16.747], [1.253, 2.546, 16.722], [-8.596, 4.73, 16.728], [-4.492, 11.554, 16.718], [-5.02, 9.103, 16.725], [-0.658, 5.573, 16.718], [-1.222, 3.102, 16.719], [2.855, 9.923, 16.736], [2.337, 7.478, 16.717], [-3.121, 6.112, 16.726], [-3.685, 3.644, 16.723], [0.4, 10.457, 16.704], [-0.109, 8.04, 16.697], [-5.582, 6.652, 16.716], [-6.134, 4.189, 16.742], [-2.043, 11.007, 16.708], [-2.56, 8.567, 16.739], [0.285, 4.055, 18.519], [-0.264, 1.603, 18.523], [3.829, 8.423, 18.53], [-5.984, 10.607, 18.53], [-6.531, 8.148, 18.52], [-2.168, 4.605, 18.512], [-2.726, 2.149, 18.518], [1.373, 8.97, 18.526], [0.834, 6.518, 18.523], [-4.624, 5.152, 18.525], [-5.176, 2.69, 18.525], [-1.076, 9.518, 18.529], [-1.612, 7.062, 18.519], [-7.084, 5.692, 18.52], [-2.994, 12.514, 18.526], [-3.531, 10.06, 18.532], [-4.076, 7.603, 18.527], [-1.221, 3.101, 20.321], [2.876, 9.931, 20.323], [2.333, 7.46, 20.323], [1.788, 5.005, 20.322], [1.243, 2.555, 20.321], [-3.666, 3.654, 20.322], [0.426, 10.479, 20.326], [-0.124, 8.007, 20.326], [-0.67, 5.554, 20.323], [-6.127, 4.2, 20.324], [-2.032, 11.024, 20.324], [-2.574, 8.554, 20.325], [-3.115, 6.106, 20.322], [-8.582, 4.746, 20.324], [-4.489, 11.562, 20.324], [-5.034, 9.099, 20.326], [-5.582, 6.651, 20.324], [-2.721, 2.159, 22.142], [1.376, 8.966, 22.101], [0.83, 6.495, 22.126], [0.286, 4.047, 22.114], [-0.267, 1.598, 22.13], [-5.165, 2.712, 22.127], [-1.072, 9.52, 22.103], [-1.614, 7.049, 22.144], [-2.168, 4.604, 22.139], [-2.99, 12.538, 22.125], [-3.54, 10.065, 22.11], [-4.069, 7.608, 22.131], [-4.623, 5.16, 22.114], [3.843, 8.42, 22.11], [-5.986, 10.586, 22.126], [-6.527, 8.143, 22.139], [-7.089, 5.704, 22.138]]}, "structure_relaxed_in_r2scan": {"lattice_angstrom": [[4.639, 9.278, 0.0], [-9.278, 4.639, 0.0], [4.797, 2.289, 39.35]], "species": ["Cu", "Cu", "Cu", "Cu", "Cu", "Cu", "Cu", "Cu", "Cu", "Cu", "Cu", "Cu", "Cu", "Cu", "Cu", "Cu", "Cu", "Cu", "Cu", "Cu", "Cu", "Cu", "Cu", "Cu", "Cu", "Cu", "Cu", "Cu", "Cu", "Cu", "Cu", "Cu", "Cu", "Cu", "Te", "Te", "Te", "Te", "Te", "Cd", "Cd", "Cd", "Cd", "Cd", "Te", "Te", "Te", "Te", "Te", "Cd", "Cd", "Cd", "Cd", "Cd", "Te", "Te", "Te", "Te", "Te", "Cd", "Cd", "Cd", "Cd", "Cd", "Te", "Te", "Te", "Te", "Te", "Cd", "Cd", "Cd", "Cd", "Cd", "Te", "Te", "Te", "Te", "Te", "Cd", "Cd", "Cd", "Cd", "Cd", "Te", "Te", "Te", "Te", "Te", "Cd", "Cd", "Cd", "Cd", "Cd", "Te", "Te", "Te", "Te", "Te", "Cd", "Cd", "Cd", "Cd", "Cd", "Te", "Te", "Te", "Te", "Te", "Cu", "Cu", "Cu", "Cu", "Cu", "Cu", "Cu", "Cu", "Cu", "Cu", "Cu", "Cu", "Cu", "Cu", "Cu", "Cu", "Cu", "Cu", "Cu", "Cu", "Cu", "Cu", "Cu", "Cu", "Cu", "Cu", "Cu", "Cu", "Cu", "Cu", "Cu", "Cu", "Cu", "Cu", "Cu", "Cu", "Cu", "Cu", "Cu", "Cu", "Cu", "Cu", "Cu", "Cu", "Cu", "Cu", "Cu", "Cu", "Cu", "Cu", "Cu", "Cu", "Cu", "Cu", "Cu", "Cu", "Cu", "Cu", "Cu", "Cu", "Cu", "Cu", "Cu", "Cu", "Cu", "Cu", "Cu", "Cu", "Cu", "Cu", "Cu", "Cu", "Cu", "Cu", "Cu", "Cu", "Cu", "Cu", "Cu", "Cu", "Cu", "Cu", "Cu", "Cu", "Cu", "Cu", "Cu", "Cu", "Cu", "Cu", "Cu", "Cu", "Cu", "Cu", "Cu", "Cu", "Cu", "Cu", "Cu", "Cu", "Cu"], "cartesian_positions_angstrom": [[-6.831, 8.747, -15.419], [-2.458, 5.162, -15.419], [-7.367, 6.289, -15.414], [-1.923, 7.622, -15.414], [1.069, 9.523, -15.365], [-4.389, 8.176, -15.383], [3.556, 9.025, -15.367], [-0.006, 4.635, -15.38], [-4.901, 5.734, -15.381], [2.983, 6.578, -15.386], [-3.268, 13.081, -15.367], [-2.995, 2.694, -15.384], [-1.382, 10.108, -15.366], [-3.836, 10.66, -15.351], [-5.452, 3.253, -15.352], [-0.534, 2.182, -15.331], [0.524, 7.088, -15.331], [-2.942, 9.083, -13.679], [-6.351, 4.828, -13.679], [-4.799, 12.167, -13.615], [0.147, 11.022, -13.612], [-0.97, 6.137, -13.603], [-5.346, 9.739, -13.594], [0.961, 3.135, -13.602], [-1.482, 3.663, -13.573], [-3.943, 4.173, -13.593], [2.018, 8.014, -13.571], [-2.03, 1.256, -13.571], [-5.86, 7.257, -13.584], [1.473, 5.606, -13.575], [-3.426, 6.654, -13.586], [-8.812, 5.336, -13.551], [-0.477, 8.576, -13.553], [-2.327, 11.594, -13.396], [-6.866, 8.832, -11.56], [-2.41, 5.08, -11.562], [-2.055, 9.648, -11.43], [-7.21, 4.261, -11.422], [2.33, 9.271, -11.378], [-4.465, 9.274, -9.94], [0.004, 4.642, -9.969], [-4.806, 4.641, -9.934], [0.123, 9.299, -9.647], [4.533, 9.262, -9.642], [-4.634, 6.959, -8.263], [0.001, 6.897, -8.199], [0.007, 2.386, -8.197], [-4.612, 2.406, -8.153], [-4.658, 11.509, -8.156], [2.302, 6.948, -6.537], [-2.293, 2.33, -6.536], [-2.345, 6.949, -6.571], [-2.317, 11.597, -6.553], [-6.923, 6.968, -6.57], [2.32, 9.278, -4.92], [-2.32, 4.639, -4.92], [-2.32, 9.278, -4.92], [-6.959, 4.639, -4.92], [-6.959, 9.278, -4.92], [-4.639, 9.278, -3.28], [0.0, 0.0, -3.28], [0.0, 4.639, -3.28], [0.0, 9.278, -3.28], [-4.639, 4.639, -3.28], [-4.639, 11.598, -1.64], [0.0, 2.32, -1.64], [0.0, 6.959, -1.64], [0.0, 11.598, -1.64], [-4.639, 6.959, -1.64], [-2.32, 6.959, 0.0], [-2.32, 11.598, 0.0], [-6.959, 6.959, 0.0], [2.32, 6.959, 0.0], [-2.32, 2.32, 0.0], [-2.32, 9.278, 1.64], [-6.959, 4.639, 1.64], [-6.959, 9.278, 1.64], [2.32, 9.278, 1.64], [-2.32, 4.639, 1.64], [0.0, 4.639, 3.28], [0.0, 9.278, 3.28], [-4.639, 4.639, 3.28], [-4.639, 9.278, 3.28], [0.0, 0.0, 3.28], [0.0, 6.959, 4.92], [0.0, 11.598, 4.92], [-4.639, 6.959, 4.92], [-4.639, 11.598, 4.92], [0.0, 2.32, 4.92], [-6.954, 7.175, 6.5], [2.301, 6.86, 6.581], [-2.317, 2.235, 6.61], [-2.302, 7.05, 6.595], [-2.291, 11.514, 6.521], [-7.175, 4.684, 7.929], [2.126, 4.64, 8.283], [-2.244, 4.644, 8.197], [2.063, 9.194, 8.254], [-2.109, 9.326, 8.3], [-4.807, 5.034, 9.29], [-4.667, 9.602, 9.425], [4.505, 8.791, 9.555], [0.027, 9.214, 10.455], [-1.902, 4.599, 11.035], [-4.222, 7.252, 11.106], [0.716, 6.406, 11.149], [-5.134, 2.792, 11.15], [-0.196, 1.842, 11.226], [-4.547, 11.498, 11.713], [-2.219, 11.043, 13.019], [2.465, 7.442, 13.031], [-0.074, 8.052, 13.027], [-5.022, 9.152, 13.088], [0.378, 10.459, 13.039], [-8.6, 4.662, 13.09], [-2.544, 8.52, 13.081], [2.853, 9.971, 13.075], [-3.633, 3.651, 13.094], [-3.086, 6.061, 13.118], [1.788, 4.989, 13.146], [-6.129, 4.212, 13.148], [-5.592, 6.649, 13.161], [-7.996, 7.186, 13.167], [-0.666, 5.577, 13.178], [-1.224, 3.158, 13.192], [1.398, 8.988, 14.825], [-1.092, 9.52, 14.823], [-7.076, 5.668, 14.902], [-6.526, 8.164, 14.902], [-3.519, 10.06, 14.898], [3.812, 8.41, 14.903], [-2.177, 4.614, 14.914], [-3.018, 12.517, 14.923], [-5.964, 10.599, 14.924], [-5.204, 2.683, 14.887], [-1.597, 7.08, 14.923], [0.872, 6.542, 14.9], [-4.048, 7.621, 14.911], [-4.621, 5.149, 14.928], [-2.752, 2.144, 14.922], [-0.279, 1.578, 14.922], [0.307, 4.054, 14.958], [1.802, 5.016, 16.738], [1.25, 2.54, 16.722], [-8.598, 4.736, 16.704], [-4.489, 11.557, 16.719], [-5.014, 9.103, 16.71], [-0.65, 5.571, 16.71], [-1.22, 3.099, 16.714], [2.862, 9.924, 16.731], [2.334, 7.476, 16.704], [-3.117, 6.114, 16.719], [-3.687, 3.646, 16.714], [0.404, 10.463, 16.703], [-0.105, 8.038, 16.694], [-5.576, 6.657, 16.718], [-6.13, 4.191, 16.734], [-2.033, 11.01, 16.7], [-2.559, 8.568, 16.739], [0.289, 4.054, 18.523], [-0.264, 1.602, 18.532], [3.834, 8.425, 18.53], [-5.984, 10.611, 18.53], [-6.528, 8.156, 18.518], [-2.166, 4.605, 18.51], [-2.725, 2.148, 18.521], [1.378, 8.971, 18.526], [0.835, 6.517, 18.53], [-4.624, 5.155, 18.528], [-5.171, 2.695, 18.534], [-1.072, 9.519, 18.532], [-1.608, 7.064, 18.519], [-7.085, 5.685, 18.519], [-2.992, 12.514, 18.525], [-3.531, 10.062, 18.536], [-4.072, 7.606, 18.534], [-1.219, 3.1, 20.335], [2.872, 9.928, 20.345], [2.339, 7.464, 20.335], [1.792, 5.009, 20.343], [1.25, 2.556, 20.329], [-3.664, 3.658, 20.339], [0.427, 10.48, 20.344], [-0.121, 8.009, 20.34], [-0.67, 5.553, 20.337], [-6.128, 4.2, 20.346], [-2.035, 11.025, 20.334], [-2.57, 8.558, 20.345], [-3.114, 6.111, 20.335], [-8.58, 4.745, 20.34], [-4.488, 11.564, 20.342], [-5.034, 9.101, 20.34], [-5.586, 6.652, 20.331], [-2.718, 2.16, 22.162], [1.374, 8.965, 22.137], [0.833, 6.503, 22.15], [0.286, 4.05, 22.138], [-0.26, 1.606, 22.149], [-5.168, 2.707, 22.152], [-1.07, 9.522, 22.136], [-1.616, 7.052, 22.161], [-2.166, 4.605, 22.173], [-2.99, 12.53, 22.152], [-3.538, 10.062, 22.14], [-4.077, 7.604, 22.15], [-4.62, 5.16, 22.137], [3.842, 8.427, 22.142], [-5.984, 10.596, 22.152], [-6.528, 8.145, 22.162], [-7.087, 5.704, 22.16]]}}], "notes_on_the_results": {"why_null": "Values of interface_energy_J_per_m2 and interface_energy_with_no_reservoir_J_per_m2 that aren't known to be sound are left out.", "notes": ["in cells 1, 2, 3 and 4 the two interfaces together are rich in the semiconductor's anions, as the search could choose among a face's endings and add atoms; a real contact with fewer to draw on could have another barrier", "at electron barriers under 0.12 eV the Fermi level is inside r²SCAN's own conduction band, whose electrons may hold the barrier up", "the search could add or remove atoms at the chemical potentials given, as if from a reservoir", "the calculated gap is 0.2 to 0.4 eV narrower than the measured one"]}, "run_times": ["structure search with the learned potential PET-MAD, 5 runs (151 to 212 atoms): 657 to 866 s each on 16 vCPUs (Intel Xeon).", "r²SCAN relaxation in our DFT code, 2 runs (164 to 165 atoms): 299 to 429 s each on 16 vCPUs (AMD EPYC, Intel Xeon).", "r²SCAN single point in our DFT code (164 atoms): 1,990 s on 60 vCPUs (AMD EPYC).", "r²SCAN single point in our DFT code, 3 runs (165 to 212 atoms): 371 to 734 s each on 60 vCPUs (AMD EPYC).", "r²SCAN relaxation in our DFT code, 2 runs (210 to 212 atoms): 538 to 779 s each on 60 vCPUs (AMD EPYC)."]}